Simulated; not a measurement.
{"formula": "BiIn4SnSe8", "space_group": "R3m", "property": "relaxed structure and formation energy", "method": {"name": "r²SCAN+rVV10", "program": "dft"}, "notes": ["A learned potential took the relaxation's first steps, and DFT finished it. No distortion of lower symmetry was looked for, except any that an order of spins or orbitals brings, so the crystal may be unstable against one.", "The values with spin–orbit coupling rest on a further run, with no atom moved. All the others leave it out. In our tests on four compounds of Pb, formation energies lay 0.12 eV per atom below measured enthalpies on average without the coupling, and 0.03 below with it.", "The hull is built from a list of measured and predicted phases of these elements, in the same method. Most of those were relaxed by a learned potential and then loosely by DFT, which in a few left the potential's cell as it was.", "Without spin–orbit coupling, which lowers free atoms of Tl, Pb, Bi and Po, the cohesive energy is too high.", "The states at the Fermi level are averaged over about 0.1 eV.", "A label such as In1 counts that element's sites, in the structure's order.", "Our list of phases has no other structure of this formula, so none was compared."], "values": {"formation_energy_eV_per_atom": -0.513, "energy_above_hull_meV_per_atom": 93, "cohesive_energy_eV_per_atom": 3.24, "band_gap_eV": 0.0, "states_at_fermi_level_per_eV_per_atom": 0.18, "unenhanced_sommerfeld_coefficient_mJ_per_K2_per_mol_of_atoms": 0.42, "density_g_per_cm3": 5.83, "volume_Å3_per_atom": 28.89, "magnetic_order": "none", "formation_energy_with_spin_orbit_eV_per_atom": -0.491, "band_gap_with_spin_orbit_eV": 0.0, "states_at_fermi_level_with_spin_orbit_per_eV_per_atom": 0.18, "dimensions_of_bonding": 3, "is_polar": true, "nearest_neighbours_Å": {"In–Se": 2.7, "Sn–Se": 2.76, "Bi–Se": 2.92}, "neighbours": {"Bi": "6 Se (3 at 2.92 and 3 at 2.98 Å) [BiSe₆ octahedron, angles 81 to 98°]", "In1": "4 Se (3 at 2.70 and 1 at 2.80 Å) [InSe₄ tetrahedron, angles 104 to 114°]", "In2": "6 Se at 2.71 to 2.82 Å [InSe₆ octahedron, angles 84 to 95°]", "Sn": "4 Se (3 at 2.76 and 1 at 2.89 Å) [SnSe₄ tetrahedron, angles 101 to 117°]", "Se1": "4 In at 2.80 Å", "Se2": "3 In at 2.71 Å and 1 Sn at 2.89 Å", "Se3": "3 In (1 at 2.70 and 2 at 2.82 Å) and 1 Bi at 2.98 Å", "Se4": "1 Sn at 2.76 Å, 2 In at 2.77 Å and 1 Bi at 2.92 Å"}, "lowest_mixture_of_other_formulas": [{"formula": "BiIn2Se4", "space_group": "P4/nnc", "share_of_atoms": 0.5, "formation_energy_eV_per_atom": -0.594, "structure_is_by_analogy": true}, {"formula": "In2Se3", "space_group": "I4_1/amd", "share_of_atoms": 0.357, "formation_energy_eV_per_atom": -0.674, "structure_is_by_analogy": true}, {"formula": "SnSe", "space_group": "Pnma", "share_of_atoms": 0.143, "formation_energy_eV_per_atom": -0.478, "structure_is_from": "the Materials Project"}], "energy_above_that_mixture_meV_per_atom": 93}, "structure": {"cell": {"a": 8.133, "c": 21.181}, "sites": [["Bi", "3a", 0, 0, 0], ["In", "3a", 0, 0, 0.3739], ["In", "9b", 0.1663, 0.8337, 0.8367], ["Sn", "3a", 0, 0, 0.6357], ["Se", "3a", 0, 0, 0.2418], ["Se", "3a", 0, 0, 0.772], ["Se", "9b", 0.1588, 0.8412, 0.0931], ["Se", "9b", 0.1751, 0.8249, 0.5774]], "relaxed_in": "r²SCAN+rVV10", "before_relaxation": {"source": "a calculated one from the Alexandria database", "space_group": "R3m", "cell": {"a": 8.322, "c": 21.206}, "sites": [["Bi", "3a", 0, 0, 0], ["In", "3a", 0, 0, 0.3743], ["In", "9b", 0.1658, 0.8342, 0.8359], ["Sn", "3a", 0, 0, 0.6326], ["Se", "3a", 0, 0, 0.2404], ["Se", "3a", 0, 0, 0.7695], ["Se", "9b", 0.1581, 0.8419, 0.0927], ["Se", "9b", 0.1771, 0.8229, 0.5773]]}}, "notes_on_the_results": {"notes": ["Through its 6 Se, Bi shares edges with 6 In, and corners with 3 In and 3 Sn. Through its 4 Se, In1 shares corners with 3 Bi and 9 In (In–Se–In 123 to 126°). Through its 6 Se, In2 shares edges with 2 Bi and 4 In, and corners with 3 In (In–Se–In 123 to 126°) and 3 Sn. Through its 4 Se, Sn shares corners with 3 Bi and 9 In.", "The formation energy is relative to rhombohedral Bi, fcc In, grey Sn and trigonal Se.", "No moments survive from a start with parallel spins."], "on_the_method": {"known_error": "On compounds with a large volume per atom in our tests, it missed measured formation enthalpies by 0.06 eV per atom and volumes by 1.7% on average. Its competing phases and elements may have used any of our builds. Put on one zero, their energies agreed within 0.13 meV per atom in nine of ten, but about one magnetic run in fifty ended in another state."}}, "run_times": {"relaxation_and_ground_state": ["The learned potential PET-MAD, first guess at the structure, which DFT may not use (14 atoms): 13 s on 4 vCPUs (AMD EPYC).", "r²SCAN+rVV10 single point, 2 runs (14 atoms): 27 s (108 k-points, light settings) and 33 s (3×3×3 k-mesh, spin-polarised) on 4 vCPUs (Intel Xeon).", "r²SCAN+rVV10 single point, 2 runs (14 atoms): 8 s (108 k-points, spin-polarised, light settings) and 19 s (6×6×6 k-mesh) on 16 vCPUs.", "r²SCAN+rVV10 relaxation, 2 runs (14 atoms, 6 steps): 27 s (100 k-points) and 34 s (6×6×6 k-mesh) on 16 vCPUs (Intel Xeon).", "r²SCAN+rVV10 single point with band energies (14 atoms, 5×5×5 k-mesh, bands at 65 k-points): 27 s on 16 vCPUs (Intel Xeon).", "r²SCAN+rVV10 single point with density of states (14 atoms, 4×4×4 k-mesh, 8×8×8 k-mesh for the density of states): 23 s on 16 vCPUs (Intel Xeon).", "r²SCAN+rVV10+SOC single point with density of states (14 atoms, 4×4×4 k-mesh, 8×8×8 k-mesh for the density of states): 96 s on 16 vCPUs (Intel Xeon).", "Together these used 67 vCPU-minutes."]}}